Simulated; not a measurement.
{"formula": "MnPaSe3", "space_group": "Cmcm", "property": "magnetic ground state among collinear orders", "method": {"name": "r²SCAN", "program": "dft", "known_error": "On compounds of Ce, Yb and the actinides in our tests, it told rightly whether a magnet has a net moment or is an antiferromagnet in 29 of 41, and gave moments to 30 of 43 that have no magnetic order. Its competing phases and elements may have used any of our builds. Put on one zero, their energies agreed within 0.13 meV per atom in nine of ten, but about one magnetic run in fifty ended in another state."}, "notes": ["The moments are spins alone, and a site's is that within a sphere whose radius is about 0.4 of its atom's shortest bond.", "A label such as Se2 counts that element's sites, in the structure's order.", "The values with spin–orbit coupling rest on a further run, with no atom moved and the spins started along c. All the others leave it out.", "Few compounds of Pa have been made, so a missing competing phase is likelier than usual.", "A partly filled 5f shell has several states in r²SCAN, and a calculation can end in one that is up to 0.1 eV per atom above the lowest, with another gap and another ranking of the magnetic orders.", "The moments on protactinium are the spins alone, without the orbital moment, which opposes the spin and is usually as large or larger. The real moments on protactinium, and their order, may be quite different, or they may vanish.", "r²SCAN puts the filled 5f levels of protactinium too high and the empty ones too low, so the real gap may be much wider than r²SCAN's.", "The ground state's two gaps alone don't show whether spin–orbit coupling has inverted the bands.", "With spin–orbit coupling a gap in r²SCAN is usually too narrow, unless the bands are inverted, so it needn't be nearer the real one than the gap without."], "caution": "Some of these results are doubtful; see the notes after them.", "structure": {"cell": {"a": 3.906, "b": 12.758, "c": 9.297}, "sites": [["Mn", "4a", 0, 0, 0], ["Pa", "4c", 0, 0.2496, 0.25], ["Se", "4c", 0, 0.9156, 0.25], ["Se", "8f", 0, 0.3558, 0.5594]], "relaxed_in": "r²SCAN", "starting_structure": "a calculated one, made by putting other elements into a structure from the Materials Project or the Crystallography Open Database and relaxing it with the learned potential PET-OMat"}, "values": {"magnetic_order": "antiferromagnetic", "kind_of_order_is_decided_in_this_method": true, "net_moment_μB_per_formula_unit": 0.0, "site_moments_μB": {"Mn": [4.28, -4.28], "Pa": [0.88, -0.88], "Se2": [0.03, -0.03]}, "with_spin_orbit": {"sizes_of_spin_moments_μB": {"Mn": 4.28, "Pa": 0.79}}, "without_it_on_the_same_k_points": {"sizes_of_spin_moments_μB": {"Mn": 4.28, "Pa": 0.88}}, "list_of_orders": [{"order": "the ground state's order (spins opposed in half of the Mn–Pa pairs at 3.96 Å, half at 4.42 Å, all of the Mn–Mn pairs at 4.66 Å, half of the Mn–Pa pairs at 5.56 Å and none of the Mn–Mn pairs at 6.69 Å)", "energy_meV_per_magnetic_atom": -7.0}, {"order": "spins opposed in half of the Mn–Pa pairs at 3.96 Å, half at 4.42 Å, all of the Mn–Mn pairs at 4.66 Å, half of the Mn–Pa pairs at 5.56 Å and all of the Mn–Mn pairs at 6.69 Å", "energy_meV_per_magnetic_atom": -5.7}, {"order": "spins opposed in 1/4 of the Mn–Pa pairs at 3.96 Å, 3/4 at 4.42 Å, half of the Mn–Mn pairs at 4.66 Å, 1/4 of the Mn–Pa pairs at 5.56 Å and all of the Mn–Mn pairs at 6.69 Å", "energy_meV_per_magnetic_atom": -3.6}, {"order": "parallel spins", "energy_meV_per_magnetic_atom": 0}, {"order": "spins opposed in all of the Mn–Pa pairs at 3.96 Å, none at 4.42 Å, none of the Mn–Mn pairs at 4.66 Å, all of the Mn–Pa pairs at 5.56 Å and all of the Mn–Mn pairs at 6.69 Å", "energy_meV_per_magnetic_atom": 5.3}, {"order": "Mn opposed to Pa (spins opposed in all of the Mn–Pa pairs at 3.96 Å, all at 4.42 Å, none of the Mn–Mn pairs at 4.66 Å, all of the Mn–Pa pairs at 5.56 Å and none of the Mn–Mn pairs at 6.69 Å)", "energy_meV_per_magnetic_atom": 11.4}]}, "ground_state": {"method": "r²SCAN", "program": "dft", "energy_above_hull_meV_per_atom": 0}, "notes_on_the_results": {"notes": ["By their coarse meshes of k-points, the list's energies can be several meV off.", "Spins are parallel out to 3.91 Å, and opposed in half of the Mn–Pa pairs at 3.94 Å and in half at 4.41 Å. The spins form (001) layers 2.3 Å apart, two up and two down. The pairs that Se bridges at over 140° are Mn–Se–Pa at 5.55 Å (154°), half opposed.", "This is the lowest state found from 15 collinear starts. The list's distances and energies, per Mn or Pa atom, are from rougher runs with fewer k-points, on the structure relaxed from parallel spins. With the two compared states relaxed and with the full k-points, this state lies 7.9 meV per Mn or Pa atom below parallel spins. The list leaves out further states, from −2.9 up.", "In its magnetic order, a distortion shifts atoms by up to 0.01 Å, which is averaged out in the structure that is given."]}}